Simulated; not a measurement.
{"formula": "Cs2TlSbBr6", "space_group": "P2_1/c", "property": "Bader charges", "method": {"name": "r²SCAN+rVV10, with Bader's analysis of the density", "program": "our DFT code", "known_error": "In our tests on over 100 crystals, our DFT code's and VASP's mean charges of an element differed by 0.01 e in the median, and by about 0.3 e at most, in perchlorates, where our DFT code's match a calculation with all the electrons."}, "notes": ["A Bader charge is not an oxidation state: in a salt it's usually smaller, and in an alloy it also counts how the atoms share the space.", "Our own script averages the atoms' charges, and gives any maximum of the density on a bond between two like atoms of a non-metal or metalloid to those atoms.", "The values leave out spin–orbit coupling.", "The remaining notes are on the crystal's structure and ground state.", "Without spin–orbit coupling, the gap in r²SCAN+rVV10 of a halide of Tl or Pb is typically about 10% too narrow.", "With spin–orbit coupling a gap in r²SCAN+rVV10 is usually too narrow, so it needn't be nearer the real one than the gap without."], "structure": {"cell": {"a": 7.82, "b": 8.517, "c": 14.138, "beta": 123.98}, "sites": [["Cs", "4e", 0.2823, 0.0735, 0.7528], ["Tl", "2a", 0, 0, 0], ["Sb", "2d", 0.5, 0, 0.5], ["Br", "4e", 0.2008, 0.0056, 0.2646], ["Br", "4e", 0.234, 0.6765, 0.0328], ["Br", "4e", 0.3557, 0.2167, 0.0319]], "relaxed_in": "r²SCAN+rVV10", "starting_structure": "a calculated one from the Alexandria database"}, "values": {"mean_charges_e": {"Cs": 0.86, "Tl": 0.67, "Sb": 1.42, "Br": -0.64}, "mean_basin_volumes_Å3": {"Cs": 40.4, "Tl": 30.4, "Sb": 20.3, "Br": 41.7}}, "ground_state": {"method": "r²SCAN+rVV10", "program": "our DFT code", "energy_above_hull_meV_per_atom": 25, "magnetic_order": "none"}, "notes_on_the_results": {"notes": ["The basins leave out 2% of the cell, where the density is under 0.001 electrons per bohr³."]}, "run_times": {"this_property": ["Our DFT code, r²SCAN+rVV10 single point with Bader charges (20 atoms, 60 k-points): 22 s on 16 vCPUs (Intel Xeon)."]}}